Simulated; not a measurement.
{"material": "amorphous SiO₂/largely crystalline HfO₂ with an oxide layer of 75% Yb and 25% Ti", "family": "dipole layers between amorphous silica and largely crystalline hafnia", "design": {"dopant": "Ti", "codopant": "Yb", "share": 75}, "added_cations_1e14_per_cm2": {"Ti": 1.81, "Yb": 5.44}, "method": "Learned potentials made this structure. NEP89 quenched the two films, and PET-MAD relaxed them, and then, with every mass set to 25 u, melted the middle of the stack at 5000 K, held it at 3200 K for 4.5 ps, cooled it to 1400 K in 9 ps and then to 100 K, and relaxed it. r²SCAN in VASP at 420 eV (PAW, Γ point, dipole correction) then relaxed it for up to 12 steps, towards 0.12 eV/Å. Atoms tagged 0 stayed where the potentials put them, and those tagged 2 moved as one body. A threshold shift is the vacuum step of a blank, which is the same stack with a layer of HfO₂, less this stack's. The learned potential is poor for open 4f shells, so it melted Lu in place of Yb, and only the DFT relaxation tells the two apart. There Yb is trivalent, with its 4f electrons held in the core, so their levels are left out of the gap. Our DFT code has no PAW file of Eu, Gd or Yb with 4f in the core, so VASP calculated these cells. The undoped ones are our DFT code's.", "check_against_measurements": "This method missed its check: for six elements, differences between mean shifts were 0.32 V off, where 0.25 was allowed and predicting no change gives 0.44. That supports a large change's direction, and not its size. The other quantities are unchecked. Measured with Ti alone, in other stacks: about +0.25 V for 1 nm of its oxide (Maeng et al., Applied Physics Letters 96, 082905, 2010). No measured shift was compared for Yb.", "limits": "There is no silicon channel, gate metal or fixed charge, and the layer was put at the interface by hand. The potentials have no explicit long-range electrostatics. PET-MAD's energies favour large dipoles more than r²SCAN's do, so it probably exaggerates differences between layers. The slab's free faces can set its gap. The melt's height is fixed by an assumed volume for each oxide, which the added thickness mostly repeats.", "note": "This is one small glass. Its step scatters from glass to glass by 0.6 to 1.2 V, depending on the layer, so only the mean of many is a prediction. A state's shares are of its weight inside VASP's PAW spheres, and another division would give other shares.", "zero_of_the_shifts": "The blank only adds HfO₂ to HfO₂, which should shift nothing, yet its vacuum step lies 0.26 ± 0.05 V from that of the stack with no layer, for an unknown cause. So the zero of these shifts is unsure by about that much, and those from the blank were mostly more negative than the measured ones. This layer's mean shift is negative from the blank and positive from the stack with no layer, so the calculation doesn't show which way it moves a threshold.", "threshold_shift_of_all_cells_V": {"mean": -0.137, "standard_error": 0.068, "cells": 126, "mean_from_the_stack_with_no_layer": 0.123}, "r2SCAN": {"vacuum_step_hafnia_less_silica_eV": -2.373, "slab_gap_eV": 2.927, "highest_filled_state_shares": {"O": 0.82, "Si": 0.0, "Hf": 0.0, "Ti": 0.0, "Yb": 0.17}, "lowest_empty_state_shares": {"O": 0.09, "Si": 0.0, "Hf": 0.04, "Ti": 0.85, "Yb": 0.02}, "threshold_shift_V": 0.829, "largest_force_left_eV_per_angstrom": 0.13, "dopants": {"Ti": {"effective_coordination_number": 4.29, "oxygen_bond_angstrom": 1.871, "share_of_its_oxygens_on_Si": 0.67, "share_of_its_oxygens_on_Hf": 0.22}, "Yb": {"effective_coordination_number": 5.04, "oxygen_bond_angstrom": 2.196, "share_of_its_oxygens_on_Si": 0.77, "share_of_its_oxygens_on_Hf": 0.18}}, "Si_O_Si_bridges": 37, "oxygens_on_one_Si": 22, "O_O_bonds": 0}, "structure_from_the_learned_potentials": {"cell_angstrom": [10.5, 10.5, 29.0], "elements": "O Si Si Si O O O Si O O O O O O O Si O O Si Si O O Si O O Si O O Si O Si O Si O Si O O O Si O O O O O Si Si O O O Si O O O O Si O O Si O O O O O Si O Si O Si Si Si O O O O O Hf O Hf O O Hf Hf Hf Hf Hf O O O Hf O O O O Hf O Hf O O O O O O O O O O O O O Hf O Hf Hf O Hf Hf O O O O Hf Hf O O O Hf O O Hf O Hf Hf Hf O O O Hf O O O O Hf O O O Ti O Yb O O O Yb O Yb Ti O O O Yb O Yb O O O Yb", "tags": "111010100110101011000100100011101000011111101111011010101000010100111010111121111111212121222221221212221222122122211111211122211122221122122121111111111111111111111", "positions_angstrom": [[5.466, 9.651, 15.777], [6.436, 9.97, 10.261], [9.698, 9.285, 16.706], [6.634, 8.382, 7.489], [4.928, 5.189, 19.919], [3.826, 2.789, 8.804], [7.616, 0.579, 10.372], [9.465, 2.589, 8.256], [0.504, 2.255, 7.793], [8.533, 5.778, 13.465], [1.25, 6.71, 10.489], [0.215, 10.23, 7.75], [6.056, 7.293, 13.51], [9.564, 5.928, 6.069], [5.005, 0.153, 10.286], [0.152, 10.073, 6.115], [10.346, 4.84, 11.717], [1.24, 1.734, 16.285], [8.408, 1.641, 5.82], [4.251, 2.934, 7.264], [5.741, 6.997, 7.49], [5.503, 1.897, 12.906], [5.97, 5.375, 7.411], [7.142, 5.053, 6.348], [6.621, 9.02, 11.577], [5.689, 0.572, 6.082], [8.088, 7.968, 6.945], [10.138, 7.206, 8.38], [8.761, 1.428, 11.071], [7.169, 3.606, 14.163], [5.864, 5.076, 10.387], [8.391, 1.663, 7.454], [3.315, 3.575, 10.102], [6.766, 9.087, 8.931], [2.854, 0.858, 6.127], [1.548, 0.157, 5.455], [4.211, 0.313, 5.412], [1.422, 0.764, 9.97], [10.384, 7.462, 9.946], [6.558, 5.349, 17.998], [4.259, 4.873, 10.272], [1.726, 9.774, 12.228], [1.787, 4.148, 9.984], [4.683, 4.481, 6.965], [9.607, 6.188, 12.367], [6.914, 10.204, 16.202], [6.101, 6.575, 10.902], [9.337, 2.375, 9.864], [3.076, 2.492, 6.202], [0.4, 2.676, 15.263], [2.381, 5.348, 12.346], [6.43, 4.784, 8.847], [9.216, 7.028, 11.0], [9.149, 4.119, 7.86], [5.712, 7.739, 12.012], [2.651, 0.53, 7.738], [7.499, 1.01, 15.417], [9.586, 7.378, 6.846], [9.504, 0.503, 5.421], [8.792, 3.213, 5.421], [6.974, 1.133, 5.231], [6.436, 4.02, 11.495], [6.045, 9.573, 6.576], [6.007, 3.406, 12.968], [5.433, 1.809, 7.118], [8.686, 4.574, 6.366], [0.216, 9.002, 10.155], [0.724, 10.234, 11.024], [1.32, 5.185, 11.128], [1.196, 0.878, 8.371], [9.962, 0.486, 11.642], [10.424, 8.464, 5.949], [8.371, 5.168, 19.762], [4.911, 2.646, 20.123], [1.379, 5.202, 19.843], [4.882, 1.475, 18.508], [10.153, 1.28, 21.954], [3.129, 4.158, 19.676], [3.221, 0.296, 18.036], [3.258, 2.774, 18.162], [6.638, 4.078, 19.649], [10.169, 4.114, 19.649], [10.108, 9.28, 19.654], [6.677, 9.221, 19.657], [6.653, 5.059, 23.342], [10.162, 5.469, 18.05], [4.904, 9.011, 23.707], [8.362, 2.671, 20.137], [4.904, 7.643, 22.236], [4.979, 10.438, 19.808], [3.149, 3.809, 21.756], [6.653, 6.527, 21.948], [10.156, 3.808, 21.76], [10.152, 5.058, 23.345], [3.151, 1.279, 21.951], [8.389, 1.511, 18.504], [4.9, 3.762, 23.707], [1.406, 9.008, 23.708], [8.151, 9.155, 16.218], [10.152, 6.527, 21.952], [1.297, 10.472, 19.619], [1.405, 3.761, 23.719], [1.402, 0.95, 23.769], [8.403, 0.954, 23.768], [10.312, 1.56, 14.196], [8.399, 6.206, 23.766], [6.66, 3.806, 21.759], [4.904, 0.952, 23.761], [3.173, 5.585, 18.154], [4.903, 2.393, 22.236], [6.66, 9.056, 21.753], [1.537, 1.557, 18.298], [1.402, 7.642, 22.234], [1.402, 6.204, 23.766], [8.404, 7.645, 22.234], [1.394, 6.577, 18.128], [8.363, 10.484, 19.842], [1.303, 6.6, 16.216], [1.469, 2.686, 20.06], [1.412, 7.973, 19.848], [10.153, 10.305, 23.34], [3.147, 9.329, 19.528], [9.95, 8.106, 17.883], [6.659, 7.891, 18.197], [3.155, 6.528, 21.952], [6.655, 10.308, 23.338], [10.155, 9.057, 21.752], [8.461, 7.926, 20.064], [8.292, 6.512, 18.138], [9.828, 0.061, 17.769], [1.402, 2.395, 22.243], [8.405, 2.397, 22.241], [3.152, 10.304, 23.338], [8.408, 3.762, 23.718], [10.117, 2.59, 18.284], [4.983, 6.807, 16.151], [3.152, 5.057, 23.343], [6.656, 1.279, 21.949], [1.254, 3.934, 14.72], [4.905, 6.204, 23.769], [8.406, 9.011, 23.71], [4.953, 6.594, 18.358], [3.152, 9.056, 21.751], [4.83, 7.921, 20.041], [8.363, 6.267, 16.156], [8.403, 2.219, 14.296], [3.303, 2.656, 11.427], [6.719, 5.82, 14.736], [3.432, 8.192, 17.793], [4.154, 8.185, 11.923], [4.927, 4.415, 13.703], [1.448, 0.011, 14.339], [8.301, 2.118, 12.462], [3.015, 3.522, 13.465], [4.13, 8.358, 15.952], [6.649, 2.609, 18.187], [9.427, 3.373, 15.556], [0.244, 9.301, 15.563], [10.241, 5.7, 15.178], [0.262, 6.924, 13.287], [2.371, 7.564, 12.775], [6.695, 0.166, 17.807], [2.936, 8.648, 14.626], [2.852, 1.426, 13.809], [4.026, 0.712, 12.027]]}, "structure_after_r2SCAN": {"cell_angstrom": [10.5, 10.5, 29.0], "elements": "O Si Si Si O O O Si O O O O O O O Si O O Si Si O O Si O O Si O O Si O Si O Si O Si O O O Si O O O O O Si Si O O O Si O O O O Si O O Si O O O O O Si O Si O Si Si Si O O O O O Hf O Hf O O Hf Hf Hf Hf Hf O O O Hf O O O O Hf O Hf O O O O O O O O O O O O O Hf O Hf Hf O Hf Hf O O O O Hf Hf O O O Hf O O Hf O Hf Hf Hf O O O Hf O O O O Hf O O O Ti O Yb O O O Yb O Yb Ti O O O Yb O Yb O O O Yb", "tags": "111010100110101011000100100011101000011111101111011010101000010100111010111121111111212121222221221212221222122122211111211122211122221122122121111111111111111111111", "positions_angstrom": [[5.447, 9.675, 15.522], [6.367, 9.998, 10.207], [9.635, 9.2, 16.433], [6.634, 8.382, 7.489], [4.902, 5.142, 19.645], [3.826, 2.789, 8.804], [7.536, 0.611, 10.321], [9.465, 2.589, 8.256], [0.504, 2.255, 7.793], [8.428, 5.766, 13.319], [1.226, 6.707, 10.486], [0.215, 10.23, 7.75], [5.899, 7.38, 13.496], [9.564, 5.928, 6.069], [4.933, 0.18, 10.184], [0.152, 10.073, 6.115], [10.279, 4.825, 11.612], [1.216, 1.651, 16.09], [8.408, 1.641, 5.82], [4.251, 2.934, 7.264], [5.741, 6.997, 7.49], [5.497, 1.897, 12.84], [5.97, 5.375, 7.411], [7.142, 5.053, 6.348], [6.49, 9.082, 11.563], [5.689, 0.572, 6.082], [8.088, 7.968, 6.945], [10.138, 7.206, 8.38], [8.715, 1.41, 11.005], [7.167, 3.587, 14.125], [5.875, 5.083, 10.371], [8.391, 1.663, 7.454], [3.312, 3.599, 10.076], [6.766, 9.087, 8.931], [2.854, 0.858, 6.127], [1.548, 0.157, 5.455], [4.211, 0.313, 5.412], [1.402, 0.795, 9.977], [10.378, 7.481, 9.92], [6.533, 5.309, 17.754], [4.266, 4.886, 10.278], [1.696, 9.799, 12.197], [1.782, 4.157, 9.922], [4.683, 4.481, 6.965], [9.528, 6.172, 12.254], [6.903, 10.157, 15.992], [6.122, 6.572, 10.92], [9.338, 2.373, 9.856], [3.076, 2.492, 6.202], [0.41, 2.663, 15.098], [2.322, 5.311, 12.306], [6.43, 4.784, 8.847], [9.168, 7.054, 10.92], [9.149, 4.119, 7.86], [5.623, 7.756, 11.955], [2.651, 0.53, 7.738], [7.569, 1.005, 15.367], [9.586, 7.378, 6.846], [9.504, 0.503, 5.421], [8.792, 3.213, 5.421], [6.974, 1.133, 5.231], [6.48, 3.998, 11.428], [6.045, 9.573, 6.576], [6.05, 3.388, 12.889], [5.433, 1.809, 7.118], [8.686, 4.574, 6.366], [0.259, 9.002, 10.126], [0.689, 10.253, 11.0], [1.274, 5.158, 11.075], [1.196, 0.878, 8.371], [9.87, 0.424, 11.584], [10.424, 8.464, 5.949], [8.339, 5.116, 19.507], [4.88, 2.614, 19.837], [1.33, 5.14, 19.574], [4.848, 1.44, 18.236], [10.123, 1.26, 21.647], [3.104, 4.14, 19.39], [3.19, 0.278, 17.796], [3.234, 2.753, 17.893], [6.608, 4.025, 19.352], [10.121, 4.057, 19.36], [10.059, 9.263, 19.362], [6.643, 9.205, 19.375], [6.623, 5.04, 23.036], [10.119, 5.403, 17.784], [4.874, 8.992, 23.4], [8.321, 2.631, 19.836], [4.874, 7.624, 21.93], [4.946, 10.413, 19.536], [3.118, 3.789, 21.45], [6.622, 6.507, 21.641], [10.126, 3.789, 21.453], [10.122, 5.038, 23.039], [3.12, 1.26, 21.645], [8.355, 1.459, 18.202], [4.87, 3.742, 23.4], [1.375, 8.988, 23.402], [8.086, 9.055, 15.95], [10.122, 6.508, 21.646], [1.249, 10.424, 19.326], [1.375, 3.741, 23.412], [1.372, 0.931, 23.462], [8.372, 0.934, 23.461], [10.329, 1.575, 14.015], [8.369, 6.186, 23.459], [6.63, 3.787, 21.453], [4.874, 0.932, 23.454], [3.13, 5.596, 17.932], [4.873, 2.373, 21.929], [6.63, 9.036, 21.447], [1.533, 1.524, 18.077], [1.372, 7.623, 21.927], [1.371, 6.185, 23.46], [8.373, 7.625, 21.928], [1.321, 6.528, 17.91], [8.337, 10.46, 19.576], [1.281, 6.583, 16.016], [1.449, 2.654, 19.8], [1.399, 7.942, 19.568], [10.123, 10.285, 23.033], [3.134, 9.294, 19.237], [9.916, 8.048, 17.633], [6.631, 7.843, 17.961], [3.124, 6.509, 21.645], [6.625, 10.288, 23.032], [10.125, 9.037, 21.446], [8.44, 7.898, 19.787], [8.25, 6.472, 17.917], [9.732, -0.018, 17.488], [1.372, 2.376, 21.936], [8.375, 2.377, 21.934], [3.122, 10.284, 23.032], [8.378, 3.743, 23.411], [10.098, 2.508, 18.041], [4.974, 6.693, 15.97], [3.122, 5.037, 23.037], [6.626, 1.259, 21.642], [1.283, 3.929, 14.633], [4.874, 6.185, 23.462], [8.376, 8.991, 23.403], [4.924, 6.558, 18.105], [3.122, 9.036, 21.445], [4.794, 7.897, 19.776], [8.336, 6.25, 15.971], [8.416, 2.209, 14.185], [3.295, 2.68, 11.4], [6.66, 5.82, 14.595], [3.516, 8.21, 17.514], [4.053, 8.101, 11.779], [4.975, 4.442, 13.581], [1.485, 0.023, 14.282], [8.257, 2.137, 12.377], [3.061, 3.545, 13.412], [4.19, 8.297, 15.676], [6.609, 2.548, 17.904], [9.45, 3.372, 15.416], [0.183, 9.229, 15.294], [10.202, 5.66, 15.031], [0.187, 6.879, 13.186], [2.269, 7.555, 12.632], [6.66, 0.077, 17.601], [2.909, 8.642, 14.463], [2.872, 1.454, 13.735], [4.007, 0.731, 11.947]]}, "run_times": ["melt and quench of 2 cells with the learned potential PET-MAD, 64 runs (165 atoms): 2,220 to 6,643 s each on 4 vCPUs (AMD EPYC, Intel Xeon).", "r²SCAN relaxation in VASP, 127 runs (165 atoms): 1,233 to 15,288 s each on 16 vCPUs (AMD EPYC, Intel Xeon).", "HSE06 single point in VASP, 4 runs (165 atoms): 1,239 to 1,842 s each on 16 vCPUs (AMD EPYC, Intel Xeon)."]}